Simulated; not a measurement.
{"material": "amorphous B₀.₇Hf₀.₃O₁.₆₅ on GaN", "family": "amorphous insulators on GaN and silicon carbide", "design": {"channel": "GaN", "host": "B", "guest": "Hf", "share": 0.3, "nitrogen": 0}, "what": "one cell of amorphous B₀.₇Hf₀.₃O₁.₆₅", "formula": "Hf13B30O71", "method": "Quenched from the melt with the learned potential PET-MAD, which also gave the vibrations, and relaxed with its cell in r²SCAN (our DFT code). The gap with vibrations is from one snapshot, so its difference from the gap at rest is noisy. A gap is at Γ. It passes over one filled level for every 20 anions, and up to as many empty ones that are spread over fewer than ten atoms. The optical permittivity is from r²SCAN in VASP.", "check_against_measurements": {"summary": "Barriers for holes were compared with 18 photoemission values from three groups, mostly of simple oxides on GaN. A change of insulator within one group's values was 0.63 eV off, against 1.03 eV for predicting no change, but among the metal oxides alone it was hardly better than predicting no change. Barriers for electrons failed the same check (1.6 eV off, no better than no change), and oxynitrides, the interface's own dipole and the other properties are unchecked.", "properties": {"barrier for holes": {"bar": "missed, with an error in a change of 0.63 eV, where 0.5 was allowed and predicting no change gives 1.03", "least_change_taken_as_resolved": "0.65 eV"}}, "failed": {"barrier for electrons": "an error in a change of 1.63 eV, against a bar of 0.50 and 1.60 for predicting no change"}}, "caveats": ["The hybrid's gaps of these glasses can miss those of real films by about 2 eV either way. Silica's is 9.9 eV against a measured 8.9 (Afanas'ev and Stesmans, 2000), and MgO's barriers on GaN are 2.3 eV for holes and 0.1 for electrons, against a measured 1.2 and 2.8 (Supardan and colleagues, 2019)."], "caution": "Some of these results are doubtful; see the notes after them.", "quench_ps": 15.0, "partly_crystallised": false, "density_g_cm3": 3.896, "optical_permittivity_zz": 2.559, "gap_ev": {"r2scan": 5.16, "hse06": 6.349, "dielectric_dependent_pbe0": 8.58, "dielectric_dependent_pbe0_with_vibrations": 8.478}, "cations": {"B": {"anions_around": 3.0, "median_bond_angstrom": 1.366}, "Hf": {"anions_around": 6.231, "median_bond_angstrom": 2.104}}, "largest_force_left_ev_angstrom": 0.053, "structure_from_learned_potential": {"lattice_angstrom": [[11.711, 0.0, 0.0], [0.0, 11.711, 0.0], [0.0, 0.0, 11.711]], "sites_fractional": [["O", 0.4636, 0.9887, 0.6571], ["B", 0.784, 0.7237, 0.7314], ["O", 0.8437, 0.1737, 0.0944], ["O", 0.5021, 0.1957, 0.9652], ["B", 0.1084, 0.4793, 0.1386], ["O", 0.3943, 0.0899, 0.2283], ["Hf", 0.9731, 0.0572, 0.7638], ["Hf", 0.6856, 0.941, 0.1517], ["B", 0.1155, 0.7817, 0.2228], ["O", 0.1078, 0.561, 0.0569], ["O", 0.7149, 0.5706, 0.0416], ["B", 0.9581, 0.5191, 0.3025], ["O", 0.5984, 0.7132, 0.9783], ["Hf", 0.4674, 0.9587, 0.3418], ["O", 0.6491, 0.2798, 0.2935], ["Hf", 0.9517, 0.1145, 0.2226], ["B", 0.6353, 0.5237, 0.4131], ["B", 0.1202, 0.0658, 0.0065], ["O", 0.6538, 0.9255, 0.5473], ["Hf", 0.7769, 0.7234, 0.3272], ["O", 0.7953, 0.793, 0.8327], ["O", 0.6507, 0.135, 0.1493], ["O", 0.0691, 0.6227, 0.7568], ["O", 0.5087, 0.5649, 0.079], ["O", 0.4576, 0.8451, 0.4769], ["Hf", 0.3957, 0.0817, 0.0456], ["O", 0.3507, 0.8556, 0.2781], ["O", 0.9225, 0.2773, 0.4944], ["Hf", 0.5564, 0.8297, 0.6439], ["O", 0.5594, 0.3841, 0.9149], ["O", 0.2213, 0.7438, 0.8094], ["B", 0.0536, 0.9329, 0.3765], ["O", 0.3541, 0.6871, 0.3941], ["O", 0.6856, 0.722, 0.6755], ["O", 0.3551, 0.1463, 0.641], ["O", 0.8085, 0.0101, 0.2482], ["O", 0.9902, 0.9313, 0.6555], ["B", 0.757, 0.1083, 0.774], ["Hf", 0.7893, 0.7199, 0.0015], ["O", 0.9037, 0.6208, 0.2917], ["O", 0.3554, 0.4437, 0.0914], ["B", 0.0314, 0.8548, 0.5777], ["B", 0.6187, 0.3421, 0.5234], ["O", 0.0858, 0.8836, 0.478], ["B", 0.4012, 0.0529, 0.5843], ["B", 0.7359, 0.1959, 0.0792], ["Hf", 0.4804, 0.131, 0.7774], ["O", 0.4404, 0.2983, 0.7727], ["O", 0.7219, 0.9031, 0.9814], ["O", 0.8477, 0.1729, 0.7453], ["O", 0.0735, 0.8765, 0.2741], ["B", 0.2818, 0.3579, 0.1157], ["O", 0.6334, 0.4804, 0.3023], ["O", 0.4951, 0.4923, 0.7618], ["B", 0.6323, 0.1686, 0.2629], ["B", 0.7298, 0.9024, 0.8535], ["O", 0.0681, 0.0822, 0.1088], ["O", 0.646, 0.1374, 0.7692], ["O", 0.0664, 0.7534, 0.1215], ["B", 0.3293, 0.7702, 0.846], ["B", 0.3578, 0.2018, 0.2386], ["O", 0.3405, 0.4175, 0.5328], ["B", 0.9903, 0.6758, 0.6911], ["B", 0.4241, 0.7346, 0.4731], ["O", 0.0581, 0.0543, 0.9068], ["O", 0.2025, 0.7167, 0.2674], ["O", 0.6242, 0.8746, 0.3033], ["O", 0.5322, 0.2677, 0.533], ["O", 0.4265, 0.7833, 0.7778], ["O", 0.7316, 0.3194, 0.5371], ["Hf", 0.7466, 0.9844, 0.4244], ["O", 0.0057, 0.0369, 0.3686], ["B", 0.1208, 0.1944, 0.5763], ["B", 0.184, 0.6477, 0.7543], ["O", 0.7964, 0.9989, 0.8119], ["O", 0.1828, 0.2282, 0.4958], ["O", 0.8764, 0.6575, 0.7092], ["O", 0.9244, 0.4454, 0.3865], ["O", 0.5919, 0.4592, 0.5021], ["B", 0.9386, 0.329, 0.3894], ["O", 0.6707, 0.6324, 0.4225], ["B", 0.5829, 0.2818, 0.9647], ["B", 0.6056, 0.3806, 0.252], ["O", 0.0277, 0.7406, 0.6011], ["B", 0.3019, 0.7559, 0.3113], ["O", 0.4665, 0.6761, 0.5656], ["B", 0.0416, 0.659, 0.0579], ["O", 0.3238, 0.2446, 0.1311], ["O", 0.2374, 0.0619, 0.0041], ["O", 0.7915, 0.1252, 0.5013], ["O", 0.9452, 0.6644, 0.9945], ["B", 0.4957, 0.3901, 0.8157], ["O", 0.1699, 0.3778, 0.1241], ["O", 0.6041, 0.0868, 0.3387], ["B", 0.6057, 0.6075, 0.0325], ["O", 0.0485, 0.487, 0.2365], ["O", 0.3623, 0.2674, 0.3295], ["O", 0.3948, 0.0581, 0.4681], ["O", 0.513, 0.9485, 0.0906], ["Hf", 0.5044, 0.854, 0.9343], ["O", 0.5321, 0.3764, 0.1617], ["O", 0.8401, 0.8413, 0.4195], ["B", 0.8133, 0.2375, 0.5157], ["O", 0.074, 0.1604, 0.6667], ["O", 0.9562, 0.266, 0.2941], ["B", 0.4686, 0.4618, 0.1102], ["O", 0.4296, 0.0113, 0.8891], ["O", 0.7681, 0.7832, 0.1601], ["O", 0.3488, 0.7923, 0.9584], ["Hf", 0.363, 0.2593, 0.4988], ["O", 0.6922, 0.2683, 0.0011], ["O", 0.618, 0.8959, 0.804], ["Hf", 0.4005, 0.5322, 0.6324], ["O", 0.2587, 0.5775, 0.7022]]}, "structure_after_r2scan": {"lattice_angstrom": [[11.502, 0.412, -0.131], [0.412, 11.821, 0.162], [-0.131, 0.162, 11.869]], "sites_fractional": [["O", 0.4927, 0.0222, 0.6598], ["B", 0.798, 0.725, 0.7305], ["O", 0.8396, 0.122, 0.0823], ["O", 0.5043, 0.2195, 0.9558], ["B", 0.0974, 0.478, 0.1614], ["O", 0.4146, 0.1018, 0.2301], ["Hf", 0.9906, 0.0364, 0.7658], ["Hf", 0.6805, 0.9277, 0.1459], ["B", 0.1104, 0.8136, 0.2248], ["O", 0.1175, 0.5835, 0.1224], ["O", 0.7047, 0.5712, 0.0314], ["B", 0.9169, 0.4873, 0.2933], ["O", 0.5865, 0.7286, 0.9778], ["Hf", 0.4845, 0.9639, 0.3745], ["O", 0.6408, 0.2739, 0.2846], ["Hf", 0.9501, 0.0722, 0.2152], ["B", 0.615, 0.5193, 0.4146], ["B", 0.1333, 0.0523, 0.0078], ["O", 0.6241, 0.9277, 0.5012], ["Hf", 0.7519, 0.7185, 0.3303], ["O", 0.8015, 0.7818, 0.8354], ["O", 0.6448, 0.1259, 0.1489], ["O", 0.0942, 0.6072, 0.7577], ["O", 0.4942, 0.5751, 0.0589], ["O", 0.432, 0.8535, 0.5049], ["Hf", 0.4083, 0.1008, 0.0443], ["O", 0.3616, 0.8831, 0.2951], ["O", 0.9049, 0.2368, 0.4727], ["Hf", 0.5617, 0.8497, 0.6404], ["O", 0.5804, 0.3976, 0.9172], ["O", 0.2308, 0.7488, 0.7654], ["B", 0.0328, 0.9272, 0.3935], ["O", 0.3462, 0.7092, 0.4014], ["O", 0.7075, 0.7467, 0.6592], ["O", 0.362, 0.1765, 0.6457], ["O", 0.805, 0.985, 0.2485], ["O", 0.0039, 0.9117, 0.6591], ["B", 0.7732, 0.102, 0.7854], ["Hf", 0.787, 0.7117, 0.0039], ["O", 0.8698, 0.5948, 0.2981], ["O", 0.3466, 0.4547, 0.0765], ["B", 0.0383, 0.8342, 0.5819], ["B", 0.6114, 0.3363, 0.5214], ["O", 0.084, 0.8629, 0.4781], ["B", 0.4147, 0.0834, 0.5913], ["B", 0.7342, 0.1728, 0.0794], ["Hf", 0.4932, 0.162, 0.7779], ["O", 0.4829, 0.3395, 0.7484], ["O", 0.7337, 0.8954, 0.98], ["O", 0.8657, 0.1617, 0.7614], ["O", 0.0616, 0.9089, 0.28], ["B", 0.2838, 0.3692, 0.1134], ["O", 0.6066, 0.4717, 0.3098], ["O", 0.551, 0.5208, 0.7595], ["B", 0.6307, 0.1631, 0.2604], ["B", 0.7394, 0.8962, 0.855], ["O", 0.0728, 0.0557, 0.1041], ["O", 0.6612, 0.1415, 0.7875], ["O", 0.0441, 0.7782, 0.1385], ["B", 0.3282, 0.7901, 0.8124], ["B", 0.3645, 0.2097, 0.2361], ["O", 0.3363, 0.4306, 0.5313], ["B", 0.0052, 0.66, 0.6953], ["B", 0.4092, 0.7425, 0.491], ["O", 0.0812, 0.0305, 0.905], ["O", 0.212, 0.7602, 0.257], ["O", 0.6148, 0.8624, 0.2883], ["O", 0.5252, 0.2674, 0.5139], ["O", 0.4285, 0.815, 0.7545], ["O", 0.7255, 0.3061, 0.5415], ["Hf", 0.7686, 0.9824, 0.423], ["O", 0.954, 0.0168, 0.4003], ["B", 0.1215, 0.1892, 0.5807], ["B", 0.2082, 0.6368, 0.7506], ["O", 0.8109, 0.9859, 0.8115], ["O", 0.1697, 0.2399, 0.5022], ["O", 0.891, 0.6483, 0.7188], ["O", 0.8752, 0.4029, 0.3594], ["O", 0.5834, 0.4575, 0.51], ["B", 0.9088, 0.289, 0.3674], ["O", 0.6452, 0.6266, 0.4179], ["B", 0.5919, 0.2933, 0.9669], ["B", 0.5941, 0.3793, 0.2482], ["O", 0.0336, 0.7217, 0.6013], ["B", 0.3078, 0.7883, 0.3179], ["O", 0.4574, 0.6709, 0.5732], ["B", 0.0386, 0.6721, 0.0933], ["O", 0.3367, 0.2572, 0.1259], ["O", 0.2491, 0.0728, 0.0144], ["O", 0.7764, 0.1038, 0.5378], ["O", 0.9501, 0.6587, 0.0197], ["B", 0.5399, 0.4192, 0.8091], ["O", 0.1714, 0.3839, 0.1387], ["O", 0.6199, 0.0838, 0.3425], ["B", 0.5936, 0.618, 0.0219], ["O", 0.0088, 0.4537, 0.2278], ["O", 0.3477, 0.2763, 0.3229], ["O", 0.3954, 0.0789, 0.4785], ["O", 0.5136, 0.9546, 0.0719], ["Hf", 0.4943, 0.8734, 0.9176], ["O", 0.5313, 0.3883, 0.1494], ["O", 0.8291, 0.8195, 0.4259], ["B", 0.801, 0.213, 0.5217], ["O", 0.086, 0.1362, 0.6651], ["O", 0.9368, 0.2245, 0.2771], ["B", 0.4612, 0.4734, 0.0947], ["O", 0.4328, 0.0426, 0.8813], ["O", 0.7631, 0.7685, 0.1596], ["O", 0.3367, 0.8151, 0.9234], ["Hf", 0.3495, 0.2769, 0.4901], ["O", 0.6988, 0.2633, 0.0139], ["O", 0.6252, 0.9008, 0.8028], ["Hf", 0.4284, 0.5181, 0.6365], ["O", 0.2962, 0.5595, 0.7311]]}, "notes_on_the_results": {"known_limit": "Against 12 measured cases on GaN and SiC, ten of this method's conduction edges were within about 0.8 eV, as often high as low. MgO's was about 3 eV too low, and that of an oxide of Al and Ti 1.5 eV too high. So a change in the barrier for electrons between insulators was no better than predicting none. "}, "run_times": ["r²SCAN and HSE06 on the channel's crystal in our DFT code (4 atoms): 11 s on 16 vCPUs (Intel Xeon).", "melt, quench and vibrations of the glass with PET-MAD, 6 runs (114 atoms): 2,106 to 2,471 s each on 4 vCPUs (AMD EPYC).", "r²SCAN relaxation of the glass in our DFT code, 6 runs (114 atoms): 298 to 547 s each on 16 vCPUs (AMD EPYC).", "levels of the glass in our DFT code, once with HSE06 and twice with dielectric-dependent PBE0, 6 runs (114 atoms): 301 to 802 s each on 16 vCPUs (AMD EPYC, Intel Xeon).", "melt and quench of the insulator on the channel with PET-MAD, 10 runs (299 atoms): 786 to 2,031 s each on 16 vCPUs (AMD EPYC, Intel Xeon).", "r²SCAN relaxation of the stack in our DFT code, 10 runs (389 atoms): 421 to 1,405 s each on 16 vCPUs (AMD EPYC, Intel Xeon)."]}